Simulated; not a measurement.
{"formula": "MnPd3Al", "space_group": "Cmcm", "property": "plasma frequency and Fermi velocity", "method": {"name": "r²SCAN", "program": "The DFT code and BoltzTraP2 26.3.1", "known_error": "In our tests on 28 metals, its plasma frequencies missed the measured ones by 13% in the median and were mostly too high, most of all in the magnets Fe and FeSn, at 1.7 and 2.6 times the measured."}, "notes": ["BoltzTraP2 interpolated the bands from 11393 irreducible k-points. The sums over the Fermi surface are at 300 K, without spin–orbit coupling. The plasma frequency is Drude's, unscreened. All electrons are taken to have one mean free path λ, which isn't calculated. Correlations that make electrons heavier are left out.", "These are the figures of the magnetic order that is given, and can change much with that order.", "The remaining notes are on the crystal's structure and ground state.", "r²SCAN can give a metal moments that are too large, or that the real one lacks, and can choose the wrong order."], "caution": "The crystal's structure or ground state is in some doubt; see the notes after the results.", "values": {"plasma_frequency_eV": 3.97, "rms_fermi_velocity_1e5_m_per_s": 4.72, "resistivity_times_mean_free_path_1e-16_ohm_m2": 15.8, "lowest_plasma_frequency_eV": 3.29, "highest_plasma_frequency_eV": 4.7, "resistivity_times_mean_free_path_along_best_axis_1e-16_ohm_m2": 11.6, "resistivity_times_mean_free_path_along_worst_axis_1e-16_ohm_m2": 23.0}, "structure": {"cell": {"a": 4.288, "b": 15.927, "c": 4.274}, "sites": [["Mn", "4c", 0, 0.15, 0.25], ["Pd", "4c", 0, 0.5591, 0.25], ["Pd", "4c", 0, 0.7498, 0.25], ["Pd", "4c", 0, 0.9415, 0.25], ["Al", "4c", 0, 0.3522, 0.25]], "relaxed_in": "r²SCAN", "starting_structure": "a calculated one from the Alexandria database"}, "ground_state": {"method": "r²SCAN", "program": "dft", "energy_above_hull_meV_per_atom": 60, "magnetic_order": "antiferromagnetic"}, "notes_on_the_results": {"notes": ["The plasma frequency is 4.70 eV along c, 3.77 along a and 3.29 along b, with a root mean square of 3.97. On their own k-mesh, these sums have 0.39 states per eV and atom at the Fermi level.", "The resistivity times λ is 11.6 × 10⁻¹⁶ Ω m² along c, 16.6 along a and 23.0 along b, with a harmonic mean of 15.8.", "The remaining notes are on the crystal's structure and ground state.", "A non-collinear magnetic order, of which none was calculated, is likely to be lower.", "In its magnetic order, a distortion shifts atoms by up to 0.01 Å, which is averaged out in the structure that is given."]}, "run_times": {"this_property": ["r²SCAN single point with band energies, 76 runs (20 atoms, 288 k-points, spin-polarised): from 58 s (bands at 80 k-points) to 6.2 min (bands at 160 k-points) on 16 vCPUs, summing to 2.6 h.", "BoltzTraP2, band interpolation and Boltzmann transport, 4 runs (20 atoms): from 5 s (20 bands, 80 irreducible k-points) to 14 s (22 bands, 1,424 irreducible k-points) on 4 vCPUs (Intel Xeon), summing to 35 s.", "BoltzTraP2, band interpolation and Boltzmann transport, 2 runs (20 atoms, 22 bands): 49 s (3,956 irreducible k-points) and 7.0 min (11,393 irreducible k-points) on 32 vCPUs.", "Together these used 47 vCPU-hours."]}}